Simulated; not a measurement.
{"formula": "CuZnPtO4", "space_group": "Imma", "property": "electric field gradients and quadrupole couplings", "method": {"name": "r²SCAN+U (U = 3 eV on Cu)", "program": "dft", "known_error": "In our tests on 74 crystals, none a known magnet or with a U, 83 quadrupole couplings lay typically 10% from the measured ones, but small ones can be far off, and in four salts with nearly degenerate d orbitals Fe's Mössbauer splittings were mostly 1.6 to 3 times too large."}, "notes": ["The gradients are for atoms at rest. Vzz is the tensor's principal value of largest size. A coupling is the size of eQVzz/h, for the isotope's tabulated quadrupole moment Q (Stone, IAEA, INDC(NDS)-0833, 2021). A site's number counts its element's sites in the structure's order.", "Spin–orbit coupling is left out, which can move the gradients at and beside Pt. In our tests it moved some heavy elements' by next to nothing, and Bi's in Bi₂Se₃ by over half.", "The remaining notes are on the crystal's structure and ground state.", "In our tests on ten oxides and oxychlorides of divalent Cu, the gap in r²SCAN with a U missed measured ones by 0.4 eV on average, and was from 1.0 too narrow to 0.4 too wide.", "r²SCAN+U can choose the wrong magnetic order, or give one to a crystal that really has none.", "Where Cu is beyond divalent, the gap and the moments can be false: r²SCAN with a U gave both to LaCuO₃, whose films are paramagnetic metals (Wang et al., arXiv:2504.07369, 2025)."], "caution": "Some of these results are doubtful; see the notes after them.", "structure": {"cell": {"a": 5.705, "b": 6.059, "c": 8.983}, "sites": [["Cu", "4c", 0.25, 0.25, 0.25], ["Zn", "4e", 0, 0.25, 0.6592], ["Pt", "4a", 0, 0, 0], ["O", "8h", 0, 0.0276, 0.2243], ["O", "8i", 0.2331, 0.25, 0.9839]], "relaxed_in": "r²SCAN+U (U = 3 eV on Cu)", "starting_structure": "a calculated one from the Alexandria database"}, "values": {"sites": {"Cu": {"Vzz_1e21_V_per_m2": -15.5, "asymmetry": 0.03, "Vzz_axis": "at 87° to its shortest bond (to O)", "isotope": "63Cu", "quadrupole_coupling_size_MHz": 82.4, "highest_NQR_line_MHz": 41.2}, "Zn": {"Vzz_1e21_V_per_m2": 0.74, "asymmetry": 0.89, "isotope": "67Zn", "quadrupole_coupling_size_MHz": 2.19, "highest_NQR_line_MHz": 0.589}, "Pt": {"Vzz_1e21_V_per_m2": null}, "O1": {"Vzz_1e21_V_per_m2": 7.43, "asymmetry": 0.48, "isotope": "17O", "quadrupole_coupling_size_MHz": 4.6, "highest_NQR_line_MHz": 1.32}, "O2": {"Vzz_1e21_V_per_m2": -12.7, "asymmetry": 0.19, "isotope": "17O", "quadrupole_coupling_size_MHz": 7.88, "highest_NQR_line_MHz": 2.35}}}, "ground_state": {"method": "r²SCAN+U", "program": "dft", "energy_above_hull_meV_per_atom": 0, "magnetic_order": "antiferromagnetic"}, "notes_on_the_results": {"notes": ["In 10²¹ V/m², Vzz comes out as −7.46 (asymmetry 0.56) at Pt. That isn't given as a value, since it's what is left of large parts that cancel, on which our codes have disagreed.", "Among the atoms of Cu, Vzz lies along 2 different directions.", "By Löwdin's projections, Cu's d orbitals hold 9.30 electrons, and dxy + dx²−y² − (dxz + dyz)/2 − dz² is −0.64, with z along the axis of Vzz. These counts move charge from anions to cations, so they compare only between sites with like neighbours, and to about 0.03 electron. A positive imbalance makes Vzz more positive, but uneven p orbitals, which aren't counted, often outweigh it.", "The gradients are those of the magnetic state, whose order, uneven filling of the orbitals or slight distortion can give a site a gradient or an asymmetry that the structure's symmetry forbids. Where it makes a site's atoms differ, the largest is given. Vzz runs from +0.69 to +0.74 at Zn. An NQR line leaves out the hyperfine field of that order, which would split it.", "Where the asymmetry is near 1, Vzz's sign and axis say little.", "The remaining notes are on the crystal's structure and ground state.", "The electrons with a U may settle in several states, and this is the lowest that a search found in this cell."]}, "run_times": {"this_property": ["r²SCAN+U single point with electric field gradients (28 atoms, 180 k-points, spin-polarised): 1.8 min on 16 vCPUs (AMD EPYC).", "r²SCAN+U single point (28 atoms, 180 k-points, spin-polarised): 1.7 min on 16 vCPUs (AMD EPYC).", "Together these used 55 vCPU-minutes."]}}